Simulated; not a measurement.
{"formula": "Ra2YbBiO6", "space_group": "Fm-3m", "property": "effective masses", "method": {"name": "r²SCAN without spin–orbit coupling or phonons, as the bare bands' conductivity masses, averaged over each edge's carriers at 300 K", "program": "The DFT code and BoltzTraP2 26.3.1"}, "notes": ["The distance to the next band is the least at one k-point, among the states within 0.1 eV of the edge.", "The masses are averaged over magnetic domains.", "Spin–orbit coupling on its heavy atoms can change the masses markedly.", "The moments are held in their order, which a real crystal may have lost at 300 K. Another order, even of nearly the same energy, can halve or double a heavy mass.", "The remaining notes are on the crystal's structure and ground state.", "Nearly all the compounds of Ra from which the hull is built are copies of like elements' compounds, so a missing competing phase is likelier than usual.", "r²SCAN binds trivalent Yb too weakly, by about 0.6 eV for each Yb atom beyond its usual error, and divalent YbCl₂ by 0.4, in our tests against measurement. It also puts Yb's filled 4f levels too high, which narrows the gap of a compound of divalent Yb or closes it.", "Beside the open 4f shell of trivalent Ce, Eu or Yb, the gap in r²SCAN usually opens at the 4f levels, and was 4 to 8 times too narrow in our tests on five oxides.", "With spin–orbit coupling a gap in r²SCAN is usually too narrow, so it needn't be nearer the real one than the gap without.", "r²SCAN can choose the wrong magnetic order, or give one to a crystal that really has none."], "caution": "Some of these results are doubtful; see the notes after them.", "values": {"electron_mass_mₑ": 6.2, "electron_density_of_states_mass_mₑ": 5.1, "effective_density_of_conduction_states_at_300_K_per_cm3": 2.9e+20, "distance_to_the_next_conduction_band_of_its_spin_eV": 1.27, "hole_mass_mₑ": 3.6, "hole_density_of_states_mass_mₑ": 5.0, "effective_density_of_valence_states_at_300_K_per_cm3": 2.8e+20, "distance_to_the_next_valence_band_of_its_spin_eV": 0.0}, "structure": {"cell": {"a": 8.632}, "sites": [["Ra", "8c", 0.25, 0.25, 0.25], ["Yb", "4a", 0, 0, 0], ["Bi", "4b", 0.5, 0.5, 0.5], ["O", "24e", 0.2554, 0, 0]], "relaxed_in": "r²SCAN", "starting_structure": "a guess, made by putting other elements into another crystal's structure, with its cell estimated from like compounds, by learned potentials and a fit to DFT's volumes"}, "ground_state": {"method": "r²SCAN", "program": "dft", "energy_above_hull_meV_per_atom": 0, "magnetic_order": "antiferromagnetic", "kind_of_order_is_decided_in_this_method": false}, "notes_on_the_results": {"notes": ["The magnetic cell is twice as large as the crystal's primitive cell. That folds the bands, so the next band can be the same one, brought from another wavevector.", "The remaining notes are on the crystal's structure and ground state.", "The crystal's relaxation began in space group R-3 with 10 atoms in the primitive cell, and ended within 0.03 Å of the higher symmetry of space group Fm-3m.", "The magnetic order is undecided, since the lowest states are too close to rank with confidence.", "The gap depends on the order: in r²SCAN and on the same k-points, another state, with a net moment of 1.0 μB per formula unit, has a gap that is 0.13 eV narrower."], "on_the_method": {"known_error": "We have no test on magnets or on bands as narrow as its electrons' and holes', whose masses depend strongly on the functional, and whose real carriers often hop as small polarons."}}, "run_times": {"this_property": ["r²SCAN single point with band energies, 5 runs (20 atoms, 108 k-points, spin-polarised): from 5.6 min to 21 min (both of those: bands at 320 k-points) on 16 vCPUs (Intel Xeon), summing to 60 min.", "BoltzTraP2, band interpolation and Boltzmann transport (20 atoms, 10 bands, 487 irreducible k-points): 9 s on 4 vCPUs (AMD EPYC).", "Together these used 16 vCPU-hours."]}}